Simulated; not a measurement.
{"material": "amorphous In₂O₃", "defect": "holes trapped by the film itself, singly and as a closed-shell pair", "method": "These results are calculated by density functional theory, in the hybrid HSE06 unless a key names another functional. The film is modelled by 6 periodic cells, with no surface, which were chosen from 8 for a low energy and a wide gap. First the learned potential PET-MAD-S 1.6 quenched them from the melt at about 60 K/ps, with springs to keep hot anions from pairing. r²SCAN then aged each by keeping whichever of over 100 local disturbances lowered it, and r²SCAN+rVV10 relaxed it to zero stress. Plain r²SCAN then relaxed its atoms once more. Each site is one cell, with the deepest trap that was found in it at each charge. A pair can lie elsewhere than a single carrier, or switch several bonds, so U needn't be one trap's. Our plane-wave PAW DFT code relaxed each charge at fixed volume and spin, first in r²SCAN (500 eV) from distorted starts and from the neighbouring charges' structures, and then in HSE06 (450 eV) from the best of those, at the k-point (¼, ¼, ¼), with Γ too for the band edges. Spin–orbit coupling and zero-point motion are left out. Charged cells have Kumagai and Oba's correction, and vertical levels that of Gake et al., both in our own code, with the film's dielectric constants from perturbation theory in r²SCAN, at Γ in one to three of its cells.", "known_error": "In our tests, mostly on vacancies, H and main-group guests in oxides and nitrides, a site's thermodynamic level in HSE06 moved by 0.05 eV in VASP at the same structures (root mean square), by 0.2 in a cell four times as large, and by 0.2 with 60% more starts, which moved a mean of six sites by 0.1. Most hardly moved, and a few by 1 eV or more. Those starts moved HSE06's vertical levels by 0.4 eV, and formation energies in both HSE06 and r²SCAN by 0.2, apart from two sites in Si₃N₄. Where we compared them, HSE06's gaps of such cells lay from about 1.5 eV under measured ones (SiO₂ and AlN) to about 1 over (Nb₂O₅), so whether a level near an edge is in a real film's gap isn't settled.", "check_against_measurements": "In HSE06, eleven vertical levels in amorphous oxides were 0.9 eV from measured absorption, photoemission and detrapping energies (root mean square), which misses our bar of 0.6, though an absorption also has the attraction that these leave out. The error in a change was 1.2 eV, against 2.1 for predicting none. HSE06's thermodynamic levels in two silicate glasses failed against redox potentials in melts: under 80% of pairs were in order, and changes were worse than predicting none. A melt compensates each charge and these cells don't, and the errors follow the defect's charge, by about 1 eV for each unit.", "definitions": "A level is the Fermi level at which two relaxed charges are equal in energy, whatever barrier lies between them. A vertical level keeps the atoms of its first charge, and has no attraction between electron and hole. Each method's edges are its own highest filled and lowest empty levels of the same cell with nothing added. They can be tail states, and they and the film's own traps can lie on the miscoordinated atoms that a fast quench leaves. U is the level at which a charge gains an electron less that at which it loses one. A carrier counts as spread if under about half of it lies in a sphere of 15 atoms' volume. So small a cell can't hold a shallow, hydrogen-like state. A state with no unpaired electron is spin-restricted. Each method has its own state of each charge, which is the lowest that it found, except that one with a spread carrier has to be 0.7 eV lower to count. Charges that weren't tried can be lower, as the film itself can trap further carriers. A bond is any contact within 0.45 Å of the covalent radii's sum that no third atom bridges at over 80°. An atom's spin or share is that in its Voronoi cell.", "charges_tried": ["+2", "+1", "0"], "site": "4 of 6", "the_host_cells_atoms_by_number_of_bonds_in_r2scan": {"In": {"5": 16, "6": 25, "7": 1}, "O": {"3": 15, "4": 48}}, "structure_before_relaxing_made_from_the_r2scan_host": {"lattice_angstrom": [[11.065, -0.025, -0.082], [-0.024, 11.405, -0.085], [-0.082, -0.088, 11.053]], "positions_angstrom": {"In1": [8.84, 1.53, 5.08], "In2": [5.05, 3.74, 8.71], "In3": [10.46, 8.5, 9.75], "In4": [7.04, 4.01, 0.15], "In5": [0.55, 2.25, 2.66], "In6": [8.77, 4.31, 2.78], "In7": [9.03, 1.55, -0.04], "In8": [5.13, 9.48, 7.34], "In9": [0.95, 8.67, 1.76], "In10": [2.78, 7.56, 5.02], "In11": [10.3, 5.1, -0.12], "In12": [3.5, 0.3, 2.47], "In13": [4.04, 6.33, 2.35], "In14": [6.45, 11.08, 4.79], "In15": [0.79, 10.84, 4.86], "In16": [10.57, 0.5, 8.07], "In17": [8.68, 9.42, 6.64], "In18": [0.68, 5.56, 2.95], "In19": [6.05, 3.69, 5.42], "In20": [9.14, 5.66, 5.47], "In21": [1.12, 0.3, 11.08], "In22": [3.44, 1.23, 5.98], "In23": [7.94, 6.73, 8.48], "In24": [7.13, 9.77, 10.16], "In25": [9.36, 10.49, 2.14], "In26": [3.61, 3.4, 1.03], "In27": [8.83, 3.24, 8.22], "In28": [1.51, 9.59, 7.67], "In29": [0.26, 3.2, 5.63], "In30": [6.09, 9.17, 1.9], "In31": [4.16, 6.69, 7.74], "In32": [2.34, 1.89, 8.66], "In33": [6.37, 7.32, 4.93], "In34": [6.74, 1.19, 2.37], "In35": [3.03, 4.42, 5.59], "In36": [4.85, 0.81, 10.42], "In37": [8.91, 7.4, 1.44], "In38": [6.61, 1.07, 7.85], "In39": [2.28, 6.29, -0.33], "In40": [5.52, 6.6, 10.56], "In41": [0.46, 5.95, 7.73], "In42": [3.27, 9.35, 10.58], "O43": [2.46, 5.11, 1.43], "O44": [6.79, 9.26, 5.71], "O45": [5.92, 10.83, 8.83], "O46": [1.77, 0.32, 7.19], "O47": [2.2, 1.81, 1.49], "O48": [1.46, 8.16, 10.7], "O49": [3.85, 5.66, 9.51], "O50": [8.24, 0.14, 3.56], "O51": [5.25, 4.88, 1.05], "O52": [11.07, 9.81, 3.15], "O53": [3.38, 8.84, 8.47], "O54": [11.06, 6.64, 1.18], "O55": [1.44, 3.82, 3.94], "O56": [8.21, 5.45, 1.16], "O57": [10.47, 10.43, 6.42], "O58": [7.01, 3.02, 7.22], "O59": [8.24, 7.32, 6.39], "O60": [6.63, 5.13, 9.47], "O61": [3.58, 2.87, 10.08], "O62": [9.71, 6.15, 3.46], "O63": [7.8, 11.31, 0.62], "O64": [2.48, 11.9, 4.15], "O65": [3.86, 5.81, 4.33], "O66": [0.76, 5.15, 9.63], "O67": [1.99, 7.34, 3.07], "O68": [10.56, 0.79, 1.21], "O69": [7.02, 8.07, 0.27], "O70": [0.31, 10.41, 9.38], "O71": [11.19, 5.28, 5.73], "O72": [10.65, 3.9, 1.74], "O73": [10.04, 2.18, 6.87], "O74": [2.97, 0.06, 9.98], "O75": [0.15, 7.96, 7.95], "O76": [4.93, 11.21, 6.18], "O77": [8.68, 1.02, 8.98], "O78": [7.92, 2.69, 1.58], "O79": [5.33, 7.76, 3.17], "O80": [5.12, 10.16, 11.28], "O81": [4.01, 7.57, 0.57], "O82": [4.88, 1.68, 1.44], "O83": [0.49, 1.75, 9.63], "O84": [9.27, 5.19, 7.66], "O85": [5.41, 10.93, 2.96], "O86": [4.22, 2.85, 4.88], "O87": [8.98, 3.46, 10.27], "O88": [7.91, 0.17, 6.43], "O89": [4.85, 4.81, 6.9], "O90": [4.44, 1.85, 7.85], "O91": [9.27, 6.75, 10.09], "O92": [8.03, 8.84, 2.69], "O93": [10.06, 9.13, 0.68], "O94": [2.37, 6.24, 6.73], "O95": [9.25, 3.55, 4.64], "O96": [10.9, 1.33, 4.36], "O97": [4.63, 7.86, 6.05], "O98": [5.95, 7.7, 8.6], "O99": [6.3, 2.27, 9.95], "O100": [6.77, 1.96, 4.41], "O101": [7.1, 5.35, 4.65], "O102": [8.53, 9.07, 8.74], "O103": [2.01, 3.03, 6.82], "O104": [2.29, 10.34, 1.26], "O105": [1.96, 9.29, 5.66]}}, "gap_in_hse06_ev": 2.11, "gap_in_r2scan_ev": 1.12, "levels": [{"charges": "+2/+1", "above_valence_edge_in_hse06_ev": 2.63, "below_conduction_edge_in_hse06_ev": -0.52, "above_valence_edge_in_r2scan_ev": 1.5, "notes_on_hse06": ["Here it lies above the conduction edge, so charge +1 is at best metastable."]}, {"charges": "+1/0", "above_valence_edge_in_hse06_ev": 0.68, "below_conduction_edge_in_hse06_ev": 1.44, "above_valence_edge_in_r2scan_ev": 0.03}, {"charges": "+2/0", "above_valence_edge_in_hse06_ev": 1.66, "below_conduction_edge_in_hse06_ev": 0.46, "above_valence_edge_in_r2scan_ev": 0.77}], "vertical_levels": [{"from_charge": "+1", "to_charge": "0", "above_valence_edge_in_hse06_ev": 2.12, "below_conduction_edge_in_hse06_ev": -0.01, "notes_on_hse06": ["Here it lies within the conduction band."]}], "u_by_charge_in_hse06_ev": {"+1": -1.96}, "states_in_hse06": [{"charge": "+2", "unpaired_electrons": 0, "carriers": "bound", "lowest_of_the_charges_tried_at_fermi_levels": "below 1.66 eV", "correction_included_in_hse06_ev": 0.43, "new_bonds_between_anions": ["O86–O100 at 1.44 Å"], "trapped_pairs": [{"what": "two holes, in a new bond", "mainly_on": [{"atom": "O86", "bonds": "O at 1.44, In at 2.19, In at 2.22 Å"}, {"atom": "O100", "bonds": "O at 1.44, In at 2.15, In at 2.26 Å"}]}], "other_minima": [{"uncorrected_energy_over_this_in_hse06_ev": 1.51, "unpaired_electrons": 0}], "unpaired_electrons_tried_in_either_method": [0], "starts": {"HSE06": 2, "r²SCAN": 16}, "largest_force_ev_per_angstrom": 0.028, "relaxed_positions_of_atoms_that_moved_over_0.15_angstrom": {"In1": [9.02, 1.33, 5.25], "In2": [5.34, 3.47, 8.69], "In4": [6.84, 4.15, 0.36], "In6": [8.71, 4.39, 2.94], "In7": [8.68, 1.72, 0.0], "In8": [5.16, 9.32, 7.63], "In9": [0.81, 8.68, 1.92], "In13": [3.96, 6.38, 2.22], "In14": [6.7, 10.47, 4.73], "In16": [10.49, 0.4, 8.27], "In17": [9.02, 9.26, 6.56], "In19": [6.74, 3.92, 5.76], "In20": [9.18, 5.76, 5.62], "In21": [1.02, 0.43, 11.1], "In22": [3.73, 0.86, 5.97], "In24": [7.73, 10.03, 10.17], "In25": [9.21, 10.67, 2.1], "In26": [3.49, 3.4, 0.91], "In27": [9.05, 3.5, 8.06], "In28": [1.67, 9.65, 7.67], "In29": [0.51, 3.0, 5.86], "In30": [5.99, 9.36, 1.76], "In31": [4.21, 6.37, 7.48], "In32": [2.53, 1.74, 8.62], "In33": [6.05, 7.19, 4.64], "In34": [6.54, 1.37, 2.58], "In35": [3.31, 4.18, 5.3], "In36": [4.94, 0.74, 10.57], "In37": [8.65, 7.58, 1.15], "In38": [6.71, 0.71, 7.84], "In40": [5.38, 6.76, 10.32], "In41": [0.67, 6.02, 7.74], "In42": [3.02, 9.44, 10.68], "O43": [2.33, 5.15, 1.34], "O44": [7.26, 8.67, 5.55], "O45": [5.99, 10.68, 9.11], "O46": [2.1, 0.2, 7.15], "O48": [1.3, 8.15, 10.98], "O49": [3.7, 5.8, 9.33], "O50": [8.11, 0.35, 3.67], "O51": [5.04, 4.86, 1.16], "O52": [10.84, 9.87, 3.17], "O53": [3.42, 8.93, 8.65], "O54": [10.7, 6.85, 1.4], "O55": [1.44, 3.87, 4.1], "O57": [10.65, 10.5, 6.47], "O58": [7.19, 2.66, 7.43], "O59": [9.57, 7.28, 6.88], "O60": [6.44, 5.09, 9.64], "O61": [3.7, 2.9, 9.96], "O62": [10.07, 5.72, 3.85], "O63": [7.54, 11.45, 0.81], "O64": [2.62, 11.69, 4.16], "O65": [4.09, 5.8, 4.25], "O66": [0.62, 5.25, 9.71], "O68": [10.37, 0.95, 1.19], "O69": [6.85, 8.29, 0.06], "O71": [10.61, 4.54, 6.78], "O73": [10.07, 1.99, 6.98], "O74": [2.97, 0.17, 10.1], "O75": [0.78, 7.9, 8.32], "O76": [5.29, 10.87, 6.25], "O77": [8.63, 0.46, 9.28], "O78": [7.78, 2.84, 1.74], "O79": [5.12, 7.95, 3.0], "O80": [4.58, 10.39, 11.73], "O81": [3.92, 7.59, 0.44], "O83": [0.61, 1.75, 9.49], "O84": [7.96, 5.12, 7.23], "O85": [5.46, 11.01, 3.16], "O86": [4.43, 2.41, 4.58], "O87": [9.03, 3.49, 10.12], "O88": [8.01, -0.14, 6.38], "O89": [4.96, 4.52, 6.79], "O90": [4.67, 1.61, 7.83], "O92": [7.9, 8.99, 2.58], "O93": [9.57, 9.4, 0.35], "O94": [2.35, 5.96, 6.43], "O95": [8.59, 3.3, 4.77], "O98": [5.96, 7.49, 8.35], "O99": [6.43, 2.21, 10.23], "O100": [5.87, 2.48, 4.43], "O101": [7.27, 5.57, 4.51], "O102": [8.62, 8.98, 8.61], "O103": [2.4, 2.82, 6.64], "O104": [1.95, 10.44, 1.32], "O105": [1.82, 9.12, 5.64]}}, {"charge": "+1", "unpaired_electrons": 1, "carriers": "bound", "correction_included_in_hse06_ev": 0.11, "atoms_with_most_spin": [{"atom": "O62", "spin": 0.79, "bonds": "In at 2.21, In at 2.23, In at 2.30 Å"}, {"atom": "O71", "spin": 0.14, "bonds": "In at 2.04, In at 2.09, In at 2.10 Å"}], "other_minima": [{"uncorrected_energy_over_this_in_hse06_ev": -0.11, "unpaired_electrons": 1, "carriers": "some spread over the cell"}, {"uncorrected_energy_over_this_in_hse06_ev": 0.11, "unpaired_electrons": 1}], "unpaired_electrons_tried_in_either_method": [1], "starts": {"HSE06": 7, "r²SCAN": 11}, "largest_force_ev_per_angstrom": 0.021, "relaxed_positions_of_atoms_that_moved_over_0.15_angstrom": {"In18": [0.87, 5.51, 2.86], "In20": [9.0, 5.5, 5.67], "In37": [8.82, 7.49, 1.16], "O54": [10.89, 6.66, 1.33], "O56": [8.2, 5.49, 1.31], "O62": [10.02, 6.01, 3.75]}}, {"charge": "0", "unpaired_electrons": 0, "lowest_of_the_charges_tried_at_fermi_levels": "above 1.66 eV", "unpaired_electrons_tried_in_either_method": [0], "starts": {"HSE06": 2, "r²SCAN": 3}, "largest_force_ev_per_angstrom": 0.016}]}